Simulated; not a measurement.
{"formula": "KNaNdTaO5", "space_group": "P4/nmm", "property": "point defect", "of": {"defect": "Ti on Ta's site"}, "method": {"name": "HSE06 supercell at one k-point, with the atoms held where r²SCAN left them after a search in PBEsol, and corrected for its size", "program": "VASP 6.6.1, with our DFT code for the band gap and the permittivities, and pydefect 0.10.1 for the correction"}, "notes": ["Charges from +3 to −1 were calculated, in a supercell of 72 atoms whose images lie 11.5 Å apart. There, at one mean-value k-point, away from Γ, VASP relaxed 18 defect structures with PBEsol, and then, with r²SCAN, the best at each charge that the defect held. A relaxation stops, often at its first step in the second functional, once it is predicted to gain under 4 meV more in the first or 8 meV in the second, and that gain is counted. One that runs out of steps may have up to 50 meV left. The size correction (after Kumagai and Oba) uses a static permittivity of 11.9 to 12.9 by axis.", "Where Ti has a partly filled d or f shell, its levels are less sure, since its structures and spins come from semilocal functionals, and a hybrid too can misplace such a shell.", "This Ti has no valence electron left to give once the defect's charge is −1, so at +1 the further holes are on the host's atoms. Only the nearest neighbours are listed, so longer bonds may be left out.", "In such a compound of Ta, HSE06's gap may be too wide as well as too narrow, and the levels' depths err with it.", "The remaining notes are on the crystal's structure and ground state.", "Nd is calculated as trivalent, with its 4f electrons held in the core, so their moment and levels are left out. Its PAW file is pslibrary's, regenerated with an added f projector that was set by agreement with VASP.", "The gap in r²SCAN is usually too narrow, but the 4f levels that are left out, above all Pr's and Tb's, can really lie inside a wide gap, and make the real one narrower still.", "The ground state's values with spin–orbit coupling are our DFT code's without it, plus the changes that VASP finds in r²SCAN, since our DFT code can't add it with our PAW files that hold 4f electrons in the core."], "structure": {"origin_choice": 2, "cell": {"a": 5.742, "c": 8.246}, "sites": [["K", "2a", 0.75, 0.25, 0], ["Na", "2c", 0.25, 0.25, 0.2409], ["Nd", "2b", 0.75, 0.25, 0.5], ["Ta", "2c", 0.25, 0.25, 0.7431], ["O", "2c", 0.25, 0.25, 0.9664], ["O", "8j", 0.0201, 0.0201, 0.6726]], "relaxed_in": "r²SCAN", "starting_structure": "a calculated one from the Materials Project"}, "values": {"host_band_gap_eV": 4.97, "stable_charges": [1, -1], "transition_levels": [{"charges": "+1/-1", "above_valence_band_eV": 1.15, "below_conduction_band_eV": 3.82}]}, "ground_state": {"method": "r²SCAN", "program": "our DFT code", "energy_above_hull_meV_per_atom": 0, "magnetic_order_without_4f_moments": "none"}, "notes_on_the_results": {"notes": ["VASP then ran HSE06 on three of the defect's structures and on the perfect cell, with the atoms held. Those are the states that were stable in r²SCAN or might become so, with any other spin that lay lowest in PBEsol but that neither of the two could hold, and the hybrid hasn't tested any other charge. The valence-band top is the perfect cell's highest level, moved by r²SCAN's step from its k-point to the true top, and the gap of 5.0 eV is HSE06's by our DFT code. These values leave out spin–orbit coupling, which hardly changes the ground state's gap. The 4f electrons of Nd are held in the core, so any band edge, level or trapping that they would bring is left out.", "As the Fermi level rises through the gap, the defect's charge goes from +1 to −1. (+1/−1) lies 1.15 eV above the valence-band top and 3.82 eV below the conduction-band bottom. It takes more than one electron at once (negative U), and there the charge 0 lies 0.12 eV higher.", "Counting from the valence-band top, the study from r²SCAN's energies, in the same gap, has (+1/0) at 0.76 eV; (0/−1) at 1.10 eV.", "At a charge of −1, it has 5 O at 1.79 to 1.96 Å, where Ta had 5 O at 1.84 to 1.96 Å. At a charge of +1, it has 5 O at 1.80 to 2.00 Å, where Ta had 5 O at 1.84 to 1.96 Å, and one O atom has moved 1.6 Å off its site, and two O have formed a bond of 1.52 Å."], "on_the_method": {"known_error": "Only two deep acceptors' levels were checked, which were 0.06 and 0.13 eV deeper than measured."}}, "run_times": {"this_property": ["Our DFT code, r²SCAN single point (18 atoms, 36 k-points): 5 s on 4 vCPUs (AMD EPYC).", "Our DFT code, HSE06 single point (18 atoms, 32 k-points): 19 s on 16 vCPUs (AMD EPYC).", "Our DFT code, r²SCAN single point with band energies (18 atoms, 64 k-points, bands at 4 k-points): 15 s on 4 vCPUs (Intel Xeon).", "Our DFT code, r²SCAN DFPT Γ-point phonons, permittivity and Born charges with their ground state (18 atoms, 36 k-points): 2.6 min on 16 vCPUs (AMD EPYC).", "pydefect, finite-size charge corrections, 19 runs: 2 to 4 s each on 4 vCPUs, summing to 46 s.", "Its runs, timed or not, include those on the perfect crystal, and the semilocal search for the defect's structures."]}}